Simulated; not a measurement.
{"formula": "C20H32O2Si4", "space_group": "P-1", "property": "refractive index and optical absorption", "method": {"name": "r²SCAN+rVV10 by independent particles, moved to HSE06's gap, without excitons, local fields, phonons or spin–orbit coupling", "program": "dft", "known_error": "In our tests on three crystals of molecules or rare-gas atoms the refractive index was 6 to 9% too high, partly because their relaxed cells are denser than the measured ones."}, "notes": ["Local fields, which are strong in a molecule or a molecular ion, would lower the index most along its bonds, and can halve the birefringence, though they hardly changed a carbonate's.", "The onsets rest on HSE06's gap, which is too narrow in such crystals, and leave out excitons, which lower a real edge and so take back much of that error, or reverse it. In our two tests, that gap lay 0.3 and 0.4 eV above the measured edge of absorption.", "Coordinates of k are in the reciprocal axes of the conventional cell.", "The remaining notes are on the crystal's structure and ground state.", "In a crystal of molecules, the gap in r²SCAN+rVV10 was typically 35 to 45% narrower than by G₀W₀ in our tests."], "structure": {"cell": {"a": 6.255, "b": 8.309, "c": 11.403, "alpha": 80.52, "beta": 87.21, "gamma": 70.56}, "sites": [["H", "2i", 0.0331, 0.305, 0.16], ["H", "2i", -0.0011, 0.8194, 0.2852], ["H", "2i", 0.1015, 0.8556, 0.4726], ["H", "2i", 0.126, 0.2916, 0.3663], ["H", "2i", 0.1564, 0.2622, 0.0212], ["H", "2i", 0.1541, 0.5971, 0.2915], ["H", "2i", 0.1141, 0.738, 0.154], ["H", "2i", 0.1962, 0.4281, 0.0874], ["H", "2i", 0.1439, 0.9499, 0.8752], ["H", "2i", 0.1852, 0.3916, 0.7839], ["H", "2i", 0.1752, 0.3355, 0.5681], ["H", "2i", 0.1505, 0.8954, 0.6754], ["H", "2i", 0.3316, 0.5383, 0.731], ["H", "2i", 0.2925, 0.7344, 0.9369], ["H", "2i", 0.3838, 0.4192, 0.8762], ["H", "2i", 0.3229, 0.9066, 0.9996], ["Si", "2i", 0.4449, 0.1384, 0.1798], ["Si", "2i", 0.4186, 0.7599, 0.2727], ["C", "2i", 0.1839, 0.2981, 0.1059], ["C", "2i", 0.1449, 0.7272, 0.249], ["C", "2i", 0.2971, 0.2586, 0.4006], ["C", "2i", 0.2724, 0.8229, 0.5068], ["C", "2i", 0.3248, 0.2832, 0.5158], ["C", "2i", 0.3479, 0.413, 0.7845], ["C", "2i", 0.3004, 0.8464, 0.6222], ["C", "2i", 0.3046, 0.8644, 0.9159], ["C", "2i", 0.4838, 0.1905, 0.3294], ["C", "2i", 0.4591, 0.7609, 0.4342], ["O", "2i", 0.4125, 0.9479, 0.1978]], "relaxed_in": "r²SCAN+rVV10", "starting_structure": "a measured one from the Crystallography Open Database"}, "values": {"refractive_index_at_long_wavelengths": 1.68, "electronic_permittivity": 2.81, "refractive_index_at_589_nm": 1.71, "refractive_index_at_589_nm_by_polarisation": {"at 20° from b": 1.57, "nearly perpendicular to the bc plane": 1.75, "at 12° from c": 1.8}, "birefringence_at_long_wavelengths": 0.203, "birefringence_at_589_nm": 0.231, "abbe_number": 30, "onset_of_direct_absorption_at_1_per_μm_eV": 5.01, "onset_above_band_gap_eV": 0.13, "onset_of_direct_absorption_at_10_per_μm_eV": 5.36, "direct_absorption_at_589_nm_per_μm": 0, "efficiency_of_an_ideal_solar_cell_0.5_μm_thick_by_direct_absorption_percent": 0.0}, "ground_state": {"method": "r²SCAN+rVV10", "program": "dft", "energy_above_hull_meV_per_atom": 95, "magnetic_order": "none"}, "notes_on_the_results": {"notes": ["Every transition is moved up by 0.73 eV, which makes the least direct gap 4.92 eV, as in HSE06. The band gap in HSE06 is 4.89 eV, and without phonons nothing is absorbed between the two.", "The transition across r²SCAN+rVV10's least direct gap, at the zone-boundary point k = (0.5, 0, −0.5), is forbidden or nearly so: its Kane energy 2|p|²/m is under 0.01 eV. The first transition at that point whose mean Kane energy is 1 eV or more lies 0.48 eV higher.", "Some polarisation reaches 1 per μm at 4.97 eV, and at 5.60 eV all of them do, a spread of 0.63 eV. The first polarisation lies at 42° from c and the last at 20° from b, 68° apart. In between, the strongest absorption falls back to 0.07 per μm, at 5.21 eV.", "Up to 12 eV, the mean ε₂, smoothed by 0.1 eV, has a peak of 5.8 at 5.6 eV.", "The remaining notes are on the crystal's structure and ground state.", "Its volume ends 10% smaller than in the measured structure from which it began. The calculation leaves out thermal and zero-point expansion."]}, "run_times": {"this_property": ["HSE06 single point with band energies (58 atoms, 12 k-points, bands at 7 k-points): 58 s on 16 vCPUs (Intel Xeon).", "r²SCAN+rVV10 single point with independent-particle optics (58 atoms, 40 k-points, 206 bands, k·p interpolation between the k-points): 48 s on 16 vCPUs (AMD EPYC).", "r²SCAN+rVV10 single point with independent-particle optics (58 atoms, 40 k-points, 1 k-point for the optics, 87 empty bands): 28 s on 16 vCPUs (AMD EPYC).", "Together these used 36 vCPU-minutes."]}}